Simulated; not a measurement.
{"formula": "RbSb4F13", "space_group": "I4/m", "property": "Seebeck coefficient against doping and temperature", "of": {"carriers": "electrons"}, "method": {"name": "Boltzmann equation at a constant relaxation time, on r²SCAN's bands with spin–orbit coupling and without rVV10", "program": "The DFT code and BoltzTraP2 26.3.1", "known_error": "In our only tests with gaps over 1 eV in r²SCAN, on three oxides and TiCoSb, whose gaps reach 2.2 eV, it fell short of all 14 measured coefficients, typically by a third."}, "notes": ["BoltzTraP2 interpolated the bands from 89 k-points that symmetry leaves distinct, and misses further points near the edges by about 1 meV.", "Each mass is that of one parabolic band with as many electrons and the same conductivity or Seebeck coefficient.", "The values without an axis are for grains of all orientations side by side.", "While one sign of carrier conducts, the coefficient depends on how the relaxation time changes with energy, and not on its length. The second set of values has scattering in proportion to the density of states, which in doped crystals missed measurements by more, nearly always falling short, and sometimes had the wrong sign.", "The highest power factor is sought among the dopings of 10¹⁷ to 10²¹ per cm³ that give the coefficient the carriers' own sign, and leave the Fermi level within 0.5 eV of the gap.", "Doping only moves the Fermi level in the static crystal's bands, which is crude at 10²¹ per cm³. Phonon drag and polarons are left out, and whether the crystal can be so doped or so heated isn't calculated.", "The remaining notes are on the crystal's structure and ground state.", "The gap of a halide in r²SCAN+rVV10 is typically 25 to 35% too narrow, by our tests."], "caution": "The crystal's structure or ground state is in some doubt; see the notes after the results.", "structure": {"cell": {"a": 9.95, "c": 5.753}, "sites": [["Rb", "2a", 0, 0, 0], ["Sb", "8h", 0.2233, 0.4976, 0], ["F", "2b", 0, 0, 0.5], ["F", "8h", 0.0654, 0.6178, 0], ["F", "16i", 0.1151, 0.2087, 0.2596]], "relaxed_in": "r²SCAN+rVV10", "starting_structure": "a calculated one from the Materials Cloud three-dimensional crystals database, as copied in the data set Massive Atomic Diversity"}, "values": {"net_doping_per_cm3": [1e+18, 1e+19, 1e+20, 1e+21], "seebeck_coefficient_microvolt_per_K": {"300 K": [-624, -426, -236, -78], "600 K": [-706, -508, -311, -123], "900 K": [-748, -550, -352, -159]}, "seebeck_coefficient_with_scattering_by_density_of_states_microvolt_per_K": {"300 K": [-557, -360, -173, -64], "600 K": [-660, -462, -267, -99], "900 K": [-710, -512, -315, -129]}, "seebeck_coefficient_by_axis_microvolt_per_K": {"a": {"300 K": [-600, -402, -209, -37], "600 K": [-681, -483, -287, -116], "900 K": [-748, -550, -354, -180]}, "c": {"300 K": [-647, -450, -260, -97], "600 K": [-722, -524, -326, -126], "900 K": [-748, -549, -351, -148]}}, "conductivity_over_relaxation_time_1e18_per_ohm_m_s": {"300 K": [0.015, 0.15, 1.4, 11], "600 K": [0.011, 0.11, 1.1, 9.3], "900 K": [0.0092, 0.092, 0.91, 7.9]}, "conductivity_over_relaxation_time_by_axis_1e18_per_ohm_m_s": {"a": {"300 K": [0.011, 0.11, 1.0, 5.3], "600 K": [0.0066, 0.066, 0.63, 4.4], "900 K": [0.0051, 0.05, 0.49, 4.1]}, "c": {"300 K": [0.023, 0.23, 2.3, 22], "600 K": [0.021, 0.21, 2.1, 19], "900 K": [0.018, 0.18, 1.7, 16]}}, "fermi_level_above_the_conduction_band_bottom_eV": {"300 K": [-0.12, -0.06, 0.0, 0.1], "600 K": [-0.31, -0.19, -0.07, 0.08], "900 K": [-0.52, -0.34, -0.15, 0.05]}, "conductivity_mass_in_electron_masses": {"300 K": [1.9, 1.9, 2.0, 2.6], "600 K": [2.5, 2.5, 2.5, 3.0], "900 K": [3.0, 3.1, 3.1, 3.6]}, "seebeck_mass_in_electron_masses": {"300 K": [2.8, 2.8, 2.8, 2.7], "600 K": [2.6, 2.6, 2.6, 2.3], "900 K": [2.4, 2.4, 2.4, 2.2]}, "highest_power_factor_over_relaxation_time_1e10_W_per_m_K2_s": {"300 K": 9.7, "600 K": 16, "900 K": 21}, "doping_at_that_power_factor_per_cm3": {"300 K": 3e+20, "600 K": 5e+20, "900 K": 7e+20}, "seebeck_coefficient_at_that_power_factor_microvolt_per_K": {"300 K": -149, "600 K": -178, "900 K": -184}, "gap_of_these_bands_eV": 5.18}, "ground_state": {"method": "r²SCAN+rVV10", "program": "dft", "energy_above_hull_meV_per_atom": 71, "magnetic_order": "none"}, "notes_on_the_results": {"notes": ["The bands have a gap of 5.18 eV, against a gap of 5.22 eV without spin–orbit coupling.", "Within 0.3 eV of their bottom, the conduction bands have minima at a point near k = (0, 0, 0.47) (2 valleys), at the zone-boundary point k = (1, 0, 0) (one valley, 0.21 eV higher), at a point near k = (1, 0, 0.25) (2 valleys, 0.28 eV higher) and at the zone-boundary point k = (0.5, 0, 0.5) (4 valleys, 0.30 eV higher). Here k is in the reciprocal axes of the conventional cell. Valleys with a barrier of under 15 meV between them count as one.", "The remaining notes are on the crystal's structure and ground state.", "The crystal lies 71 meV per atom above another structure of this formula, one built by analogy with a form of KSb₄F₁₃, in space group I-4."]}, "run_times": {"this_property": ["r²SCAN single point, 2 runs (18 atoms): 6 s (32 k-points) and 16 s (160 k-points) on 4 vCPUs.", "r²SCAN single point with band energies, 3 runs (18 atoms, 32 k-points): from 9 s (bands at 25 k-points) to 28 s (bands at 30 k-points) on 4 vCPUs, summing to 58 s.", "r²SCAN+SOC single point with band energies, 2 runs (18 atoms, 32 k-points): 13 s (bands at 28 k-points) and 40 s (bands at 93 k-points) on 16 vCPUs.", "BoltzTraP2, band interpolation and Boltzmann transport (18 atoms, 12 bands, 89 irreducible k-points): 5 s on 4 vCPUs (AMD EPYC).", "BoltzTraP2, band interpolation and search for valleys (18 atoms, 12 bands, 89 irreducible k-points): 3 s on 4 vCPUs (AMD EPYC).", "Together these used 20 vCPU-minutes."]}}